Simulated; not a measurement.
{"formula": "CaHf15O31", "space_group": "P1", "property": "effective masses", "method": {"name": "r²SCAN without spin–orbit coupling or phonons, as the bare bands' conductivity masses, averaged over each edge's carriers at 300 K", "program": "The DFT code and BoltzTraP2 26.3.1"}, "notes": ["A carrier's mass is the harmonic mean over directions.", "The distance to the next band is the least at one k-point, among the states within 0.1 eV of the edge.", "A density-of-states mass gives the effective density of states at 300 K, and can lie under the conductivity mass where a band isn't parabolic.", "The calculated cell is nearly 4 copies of a smaller one. That folds the bands, so the next band can be the same one, brought from another wavevector.", "The remaining notes are on the crystal's structure and ground state.", "The gap in r²SCAN is typically 20 to 30% too narrow, by our tests."], "caution": "Some of these results are doubtful; see the notes after them.", "values": {"electron_mass_mₑ": 5.2, "electron_masses_by_direction_mₑ": {"at 12° from b": 3.9, "at 17° from c": 4.8, "at 17° from the normal to the bc plane": 8.7}, "electron_density_of_states_mass_mₑ": 3.4, "effective_density_of_conduction_states_at_300_K_per_cm3": 1.6e+20, "distance_to_the_next_conduction_band_eV": 0.78, "hole_mass_mₑ": 3.6, "hole_masses_by_direction_mₑ": {"at 8° from [110]": 1.7, "at 7° from the normal to the ab plane": 6.2, "at 3° from [1−10]": 14}, "hole_density_of_states_mass_mₑ": 3.8, "effective_density_of_valence_states_at_300_K_per_cm3": 1.8e+20, "distance_to_the_next_valence_band_eV": 0.03}, "structure": {"cell": {"a": 7.27, "b": 7.283, "c": 10.2, "alpha": 90.03, "beta": 89.8, "gamma": 87.51}, "sites": [["Ca", "1a", -0.0005, 0.0026, -0.0007], ["Hf", "1a", 0.0052, 0.0204, 0.5069], ["Hf", "1a", 0.0075, 0.475, 0.9989], ["Hf", "1a", 0.0206, 0.4995, 0.5058], ["Hf", "1a", 0.2188, 0.2338, 0.2519], ["Hf", "1a", 0.2217, 0.2328, 0.7524], ["Hf", "1a", 0.2372, 0.7185, 0.7538], ["Hf", "1a", 0.255, 0.7151, 0.2758], ["Hf", "1a", 0.4973, 0.5259, 0.0047], ["Hf", "1a", 0.5109, 0.5198, 0.5117], ["Hf", "1a", 0.5191, 0.008, 0.0076], ["Hf", "1a", 0.524, 0.0088, 0.5067], ["Hf", "1a", 0.7192, 0.7446, 0.7619], ["Hf", "1a", 0.7242, 0.7399, 0.2583], ["Hf", "1a", 0.7373, 0.2188, 0.7578], ["Hf", "1a", 0.7391, 0.2208, 0.2561], ["O", "1a", 0.0941, 0.7659, 0.5707], ["O", "1a", 0.1521, 0.9706, 0.3216], ["O", "1a", 0.1621, 0.972, 0.8036], ["O", "1a", 0.2259, 0.5037, 0.1301], ["O", "1a", 0.255, 0.4676, 0.6314], ["O", "1a", 0.2693, 0.4821, 0.8844], ["O", "1a", 0.2709, 0.0934, 0.5684], ["O", "1a", 0.2745, 0.0843, 0.084], ["O", "1a", 0.2815, 0.4808, 0.3847], ["O", "1a", 0.4616, 0.7498, 0.1364], ["O", "1a", 0.4693, 0.166, 0.8315], ["O", "1a", 0.4713, 0.1558, 0.3305], ["O", "1a", 0.4721, 0.7565, 0.635], ["O", "1a", 0.4765, 0.7752, 0.8856], ["O", "1a", 0.4876, 0.7741, 0.3874], ["O", "1a", 0.5791, 0.2832, 0.0836], ["O", "1a", 0.5883, 0.2703, 0.5816], ["O", "1a", 0.6588, 0.4747, 0.3324], ["O", "1a", 0.6607, 0.4768, 0.834], ["O", "1a", 0.7369, 0.9712, 0.1383], ["O", "1a", 0.7539, 0.9857, 0.8755], ["O", "1a", 0.7603, 0.9678, 0.6307], ["O", "1a", 0.7746, 0.5884, 0.5826], ["O", "1a", 0.776, 0.9866, 0.383], ["O", "1a", 0.7816, 0.6083, 0.0771], ["O", "1a", 0.9617, 0.2656, 0.1339], ["O", "1a", 0.9654, 0.2572, 0.6275], ["O", "1a", 0.9744, 0.6718, 0.8435], ["O", "1a", 0.9781, 0.6579, 0.3238], ["O", "1a", 0.9816, 0.2704, 0.872], ["O", "1a", 0.9896, 0.2719, 0.3807]], "relaxed_in": "r²SCAN", "starting_structure": "a calculated one from the Open Quantum Materials Database"}, "ground_state": {"method": "r²SCAN", "program": "dft", "energy_above_hull_meV_per_atom": 60, "magnetic_order": "none"}, "notes_on_the_results": {"on_the_method": {"known_error": "We have no test on bands as narrow as its electrons' and holes', whose masses depend strongly on the functional, and whose real carriers often hop as small polarons."}}, "run_times": {"this_property": ["r²SCAN single point with band energies, 5 runs (47 atoms, 24 k-points): from 65 s (bands at 50 k-points) to 7.6 min (bands at 320 k-points) on 16 vCPUs, summing to 24 min.", "BoltzTraP2, band interpolation and Boltzmann transport (47 atoms, 9 bands, 538 irreducible k-points): 6 s on 4 vCPUs (Intel Xeon).", "Together these used 6.5 vCPU-hours."]}}